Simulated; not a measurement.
{"formula": "BiSb3Te6", "space_group": "Cm", "property": "one free layer's structure and bands, and the energy to peel it off the crystal", "method": {"name": "r²SCAN+rVV10, with HSE06 for the gap that is marked so", "program": "dft", "known_error": "In our tests its exfoliation energies lay within the wide scatter of measurements for three crystals and 35% under the one measurement for a fourth, the gaps of 11 monolayers were on average a fifth narrower than tunnelling spectra give on a substrate (which itself narrows them), and the ionisation energies of three dichalcogenides were within 0.15 eV of the usual values on a substrate, so that with the narrow gaps their affinities came out 0.4 to 0.6 eV too large, while wide-gap BN's ionisation energy was 1.5 eV too small. Those tests were all without HSE06."}, "notes": ["X lies along the layer's a, and Y along its b.", "Here k is in the reciprocal vectors of the layer's cell.", "The layer is polar, so its ionisation energies and affinities are for its lower face and then its upper one, by the heights in its structure.", "The layer's other figures leave out spin–orbit coupling.", "The shortest contact between the crystal's layers is Te–Te.", "The layer was relaxed with about 14 Å of vacuum between its images, keeping its symmetry, and wasn't tested for distortions or unstable vibrations. Its cell is converged to about 0.3% by its stress, with any steps made between relaxations in fixed cells.", "The space group and the ground state are the bulk crystal's, as are the sizes of the errors in the later notes, though their warnings about the method hold for the layer too.", "The remaining notes are on the crystal's structure and ground state.", "The ground state's two gaps alone don't show whether spin–orbit coupling has inverted the bands.", "Without spin–orbit coupling, the gap in r²SCAN+rVV10 of a compound of Pb, Bi or Po can be far wider than the real one, as it is in PbTe and Bi₂Te₃.", "With spin–orbit coupling a gap in r²SCAN+rVV10 is usually too narrow, unless the bands are inverted, so it needn't be nearer the real one than the gap without."], "caution": "Some of these results are doubtful; see the notes after them.", "structure": {"free_layer": {"layer_group_in_its_standard_setting": "pm11", "cell": {"a": 4.289, "b": 7.436, "gamma": 90.0}, "columns": ["element", "x", "y", "height_Å"], "atoms": [["Bi", 0.0, 0.0006, -1.954], ["Sb", 0.5, 0.5048, -2.034], ["Sb", 0.5, 0.8357, 1.969], ["Sb", 0.0, 0.3338, 2.086], ["Te", 0.5, 0.8268, -3.724], ["Te", 0.0, 0.3428, -3.709], ["Te", 0.0, 0.6649, 0.028], ["Te", 0.5, 0.1709, 0.066], ["Te", 0.0, 0.9996, 3.692], ["Te", 0.5, 0.5031, 3.724]], "relaxed_in": "r²SCAN+rVV10"}, "bulk_crystal": {"cell": {"a": 20.88, "b": 4.313, "c": 7.473, "beta": 96.87}, "sites": [["Bi", "2a", 0, 0, 0], ["Sb", "2a", 0.1931, 0, 0.3981], ["Sb", "2a", 0.4961, 0, 0.5022], ["Sb", "2a", 0.6881, 0, 0.8981], ["Te", "2a", 0.095, 0, 0.6962], ["Te", "2a", 0.2715, 0, 0.0896], ["Te", "2a", 0.4147, 0, 0.7988], ["Te", "2a", 0.5965, 0, 0.2028], ["Te", "2a", 0.7718, 0, 0.5937], ["Te", "2a", 0.9153, 0, 0.3132]], "relaxed_in": "r²SCAN+rVV10", "starting_structure": "a calculated one from the Alexandria database"}}, "values": {"exfoliation_energy_meV_per_Å2": 19.8, "exfoliation_energy_meV_per_atom": 64, "layer_band_gap_eV": 0.98, "layer_gap_is_direct": null, "layer_least_direct_gap_eV": 1.07, "layer_least_direct_gap_at": "a point 0.3 of the way from Γ to Y", "layer_band_gap_hse06_eV": 1.16, "layer_band_gap_with_spin_orbit_eV": 0.45, "layer_ionisation_energy_eV": [5.23, 5.22], "layer_electron_affinity_eV": [4.25, 4.23], "layer_step_in_vacuum_level_eV": 0.01, "layer_magnetic_order": "none", "layer_thickness_between_outermost_nuclei_Å": 7.45, "layer_strain_when_freed_percent": -0.5, "layer_spacing_in_the_crystal_Å": 10.37, "shortest_contact_between_layers_Å": 3.85}, "ground_state": {"method": "r²SCAN+rVV10", "program": "dft", "energy_above_hull_meV_per_atom": 0, "magnetic_order": "none"}, "notes_on_the_results": {"notes": ["The layer's gap comes out indirect, with its valence top at a point near k = (0.23, 0.09) and its conduction bottom at Γ, but by under 0.1 eV, too little for the method to settle.", "In HSE06, by the DFT code, at the same positions and without spin–orbit coupling or a dipole correction, the layer's gap is 1.16 eV, indirect by 0.12 eV. The crystal's gap in HSE06 is 0.52 eV.", "In the DFT code's r²SCAN+rVV10, with no dipole correction, the layer's gap is 0.45 eV with spin–orbit coupling and 0.98 eV without. The gaps alone don't show whether it has inverted the bands."]}, "run_times": {"this_property": ["r²SCAN+rVV10 single point, 9 runs (10 atoms, 140 k-points): 10 to 19 s each on 16 vCPUs (AMD EPYC), summing to 2.3 min.", "r²SCAN+rVV10 single point, 3 runs (10 atoms): from 24 s (35 k-points, cell with vacuum) to 34 s (18 k-points, cell with vacuum) on 4 vCPUs, summing to 87 s.", "r²SCAN+rVV10 relaxation in a fixed cell, 4 runs (10 atoms, 35 k-points, cell with vacuum): from 12 s to 16 s (both of those: 4 steps) on 16 vCPUs, summing to 56 s.", "r²SCAN+rVV10 single point with band energies, 6 runs (10 atoms, 18 k-points, cell with vacuum): from 15 s (bands at 30 k-points) to 54 s (bands at 83 k-points) on 16 vCPUs, summing to 2.9 min.", "HSE06 single point with band energies (10 atoms, 18 k-points, bands at 7 k-points, cell with vacuum): 53 s on 32 vCPUs (AMD EPYC).", "HSE06 single point with band energies (10 atoms, 64 k-points, bands at 7 k-points): 76 s on 16 vCPUs (AMD EPYC).", "r²SCAN+rVV10+SOC single point with band energies, 2 runs (10 atoms, 18 k-points): 42 s (bands at 16 k-points) and 2.0 min (with a search for the band edges over many further k-points) on 16 vCPUs (AMD EPYC).", "Together these used 3.3 vCPU-hours."]}}